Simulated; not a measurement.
{"formula": "AgP15", "space_group": "P-1", "property": "band gap under pressure", "method": {"name": "r²SCAN+rVV10, from cells of slightly less and more volume with the shape and atoms relaxed, at 0 K", "program": "dft", "known_error": "In our tests of r²SCAN on nine mostly stiff crystals without moments, the gap's dE/d ln V was on average 1.0 eV from the measured one and its dE/dP 7 meV per GPa, though a soft crystal's error per GPa can be many times that."}, "notes": ["Its molecules, chains or layers are only weakly bound to one another, so the modulus, and any slope per GPa, is rough.", "The remaining notes are on the crystal's structure and ground state.", "A crystal with this formula and space group has been made, but this one began from another, predicted structure, and needn't have the same arrangement of atoms.", "The gap in r²SCAN+rVV10 is typically 20 to 30% too narrow, by our tests."], "caution": "The crystal's structure or ground state is in some doubt; see the notes after the results.", "structure": {"cell": {"a": 6.986, "b": 8.995, "c": 11.191, "alpha": 100.17, "beta": 99.13, "gamma": 106.04}, "sites": [["Ag", "2i", 0.1679, 0.2753, 0.5007], ["P", "2i", 0.0568, 0.4526, 0.2276], ["P", "2i", 0.0398, 0.8372, 0.3475], ["P", "2i", 0.1099, 0.2362, 0.8539], ["P", "2i", 0.1206, 0.6518, 0.6434], ["P", "2i", 0.1682, 0.8271, 0.0722], ["P", "2i", 0.1813, 0.4949, 0.9027], ["P", "2i", 0.1966, 0.0772, 0.1479], ["P", "2i", 0.2447, 0.6856, 0.3464], ["P", "2i", 0.2684, 0.0797, 0.3506], ["P", "2i", 0.2797, 0.8824, 0.7757], ["P", "2i", 0.3668, 0.5487, 0.6286], ["P", "2i", 0.4112, 0.7758, 0.2101], ["P", "2i", 0.4591, 0.5674, 0.8263], ["P", "2i", 0.4489, -0.0021, 0.651], ["P", "2i", 0.4857, 0.1769, 0.095]], "relaxed_in": "r²SCAN+rVV10", "starting_structure": "a calculated one from the Alexandria database"}, "values": {"gap_slope_with_pressure_meV_per_GPa": -184, "gap_slope_with_log_volume_eV": 4.11, "least_direct_gap_slope_with_log_volume_eV": 3.41, "hydrostatic_bulk_modulus_GPa": 22.3}, "ground_state": {"method": "r²SCAN+rVV10", "program": "dft", "energy_above_hull_meV_per_atom": 6, "band_gap_eV": 1.16, "magnetic_order": "none"}, "notes_on_the_results": {"notes": ["With 2% less and more volume (steps of 0.02 in ln V), and the shape and atoms relaxed, the pressure changes by +0.49 and −0.41 GPa, which is a bulk modulus of 22.3 GPa. Each 1% of volume changes a by 0.42%, b by 0.22% and c by 0.41%, and the angles too.", "The r²SCAN+rVV10 gap changes by −82 meV when squeezed and by +82 meV when stretched, so dE/d ln V is 4.11 eV and dE/dP is −183.9 meV per GPa.", "The least direct gap changes by −68 meV when squeezed and by +69 meV when stretched, so its dE/d ln V is 3.41 eV and its dE/dP is −152.6 meV per GPa.", "The remaining notes are on the crystal's structure and ground state.", "The crystal's relaxation moved far from the starting structure."]}, "run_times": {"this_property": ["r²SCAN+rVV10 relaxation in a fixed cell, 11 runs (32 atoms, 72 k-points): from 41 s (3 steps) to 2.1 min (6 steps) on 16 vCPUs (AMD EPYC), summing to 13 min.", "r²SCAN+rVV10 single point with band energies, 3 runs (32 atoms): from 18 s (18 k-points, bands at 50 k-points) to 21 s (16 k-points, bands at 53 k-points) on 16 vCPUs (AMD EPYC), summing to 58 s.", "Together these used 3.7 vCPU-hours."]}}